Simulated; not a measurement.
{"formula": "Co6GaB2", "space_group": "Immm", "property": "plasma frequency and Fermi velocity", "method": {"name": "r²SCAN", "program": "The DFT code and BoltzTraP2 26.3.1", "known_error": "In our tests on 28 metals, its plasma frequencies missed the measured ones by 13% in the median and were mostly too high, most of all in the magnets Fe and FeSn, at 1.7 and 2.6 times the measured."}, "notes": ["BoltzTraP2 interpolated the bands from 1331 irreducible k-points. The sums over the Fermi surface are at 300 K, without spin–orbit coupling. The plasma frequency is Drude's, unscreened. All electrons are taken to have one mean free path λ, which isn't calculated. Correlations that make electrons heavier are left out.", "These are the figures of the magnetic order that is given, and can change much with that order.", "The remaining notes are on the crystal's structure and ground state.", "r²SCAN puts the magnetic metals Cr, Fe and Co too low in energy beside many of their compounds, so one that has been made can seem unstable, most of all where that element is among its competing phases.", "r²SCAN can give a metal moments that are too large, or that the real one lacks, and can choose the wrong order."], "structure": {"cell": {"a": 6.686, "b": 6.849, "c": 7.565}, "sites": [["Co", "8l", 0, 0.2074, 0.2403], ["Co", "8m", 0.3027, 0, 0.3182], ["Co", "8n", 0.2956, 0.1917, 0], ["Ga", "2a", 0, 0, 0], ["Ga", "2c", 0.5, 0.5, 0], ["B", "4g", 0, 0.3532, 0], ["B", "4j", 0.5, 0, 0.1179]], "relaxed_in": "r²SCAN", "starting_structure": "a calculated one from the Alexandria database"}, "values": {"plasma_frequency_eV": 2.94, "rms_fermi_velocity_1e5_m_per_s": 2.07, "resistivity_times_mean_free_path_1e-16_ohm_m2": 15.8, "lowest_plasma_frequency_eV": 2.75, "highest_plasma_frequency_eV": 3.05, "resistivity_times_mean_free_path_along_best_axis_1e-16_ohm_m2": 15.1, "resistivity_times_mean_free_path_along_worst_axis_1e-16_ohm_m2": 16.4, "spin_polarisation_of_current_percent": 65}, "ground_state": {"method": "r²SCAN", "program": "dft", "energy_above_hull_meV_per_atom": 75, "magnetic_order": "ferromagnetic"}, "notes_on_the_results": {"notes": ["The plasma frequency is 3.05 eV along b, 3.01 along a and 2.75 along c, with a root mean square of 2.94.", "The resistivity times λ is 15.1 × 10⁻¹⁶ Ω m² along a, 16.0 along c and 16.4 along b, with a harmonic mean of 15.8.", "The mean plasma frequency is 2.67 eV for the majority spin and 1.23 eV for the minority spin, which add in squares. In these sums the two spins have 0.19 and 0.55 states per eV and atom, with root-mean-square velocities of 3.70 and 1.01 × 10⁵ m/s. With one relaxation time, the current's spin polarisation is 65%, in favour of the majority spin."]}, "run_times": {"this_property": ["r²SCAN single point with band energies, 12 runs (18 atoms, 8×8×8 k-mesh, spin-polarised): from 38 s (bands at 77 k-points) to 82 s (bands at 320 k-points) on 16 vCPUs (AMD EPYC), summing to 12 min.", "BoltzTraP2, band interpolation and Boltzmann transport, 4 runs (18 atoms, 20 bands): from 7 s (77 irreducible k-points) to 23 s (1,331 irreducible k-points) on 4 vCPUs (AMD EPYC), summing to 48 s.", "Together these used 3.2 vCPU-hours."]}}